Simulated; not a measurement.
{"material": "amorphous SiO₂/largely crystalline HfO₂ with an oxide layer of V", "family": "dipole layers between amorphous silica and largely crystalline hafnia", "design": {"dopant": "V", "codopant": null, "share": 50}, "added_cations_1e14_per_cm2": {"V": 7.26}, "method": "Learned potentials made this structure. NEP89 quenched the two films, and PET-MAD relaxed them, and then, with every mass set to 25 u, melted the middle of the stack at 5000 K, held it at 3200 K for 4.5 ps, cooled it to 1400 K in 9 ps and then to 100 K, and relaxed it. r²SCAN at 500 eV (PAW, Γ point, dipole correction) then relaxed it for up to 12 steps, towards 0.12 eV/Å. Atoms tagged 0 stayed where the potentials put them, and those tagged 2 moved as one body. The undoped stacks' and crystalline oxides' values were calculated beforehand in the DFT code, with the same PAW files. A threshold shift is the vacuum step of a blank, which is the same stack with a layer of HfO₂, less this stack's.", "check_against_measurements": "This method missed its check: for six elements, differences between mean shifts were 0.32 V off, where 0.25 was allowed and predicting no change gives 0.44. That supports a large change's direction, and not its size. The other quantities are unchecked. No measured shift was compared for V.", "limits": "There is no silicon channel, gate metal or fixed charge, and the layer was put at the interface by hand. The potentials have no explicit long-range electrostatics. PET-MAD's energies favour large dipoles more than r²SCAN's do, so it probably exaggerates differences between layers. The slab's free faces can set its gap. The melt's height is fixed by an assumed volume for each oxide, which the added thickness mostly repeats.", "note": "This is one small glass. Its step scatters from glass to glass by 0.6 to 1.2 V, depending on the layer, so only the mean of many is a prediction. A state's shares are as the DFT code divides it among the atoms, and another division would give other shares.", "zero_of_the_shifts": "The blank only adds HfO₂ to HfO₂, which should shift nothing, yet its vacuum step lies 0.26 ± 0.05 V from that of the stack with no layer, for an unknown cause. So the zero of these shifts is unsure by about that much, and those from the blank were mostly more negative than the measured ones.", "threshold_shift_of_all_cells_V": {"mean": -0.254, "standard_error": 0.067, "cells": 125, "mean_from_the_stack_with_no_layer": 0.003}, "left_out_of_the_mean_because": "the gap was under 0.2 eV", "r2SCAN": {"vacuum_step_hafnia_less_silica_eV": -1.75, "slab_gap_eV": 0.123, "highest_filled_state_shares": {"O": 0.22, "Si": 0.0, "Hf": 0.02, "V": 0.75}, "lowest_empty_state_shares": {"O": 0.23, "Si": 0.0, "Hf": 0.02, "V": 0.74}, "threshold_shift_V": 0.834, "largest_force_left_eV_per_angstrom": 0.094, "dopants": {"V": {"effective_coordination_number": 3.92, "oxygen_bond_angstrom": 1.738, "share_of_its_oxygens_on_Si": 0.14, "share_of_its_oxygens_on_Hf": 0.62}}, "Si_O_Si_bridges": 44, "oxygens_on_one_Si": 8, "O_O_bonds": 1}, "structure_from_the_learned_potentials": {"cell_angstrom": [10.5, 10.5, 31.0], "elements": "O O O O O O O O O O Si O O Si O Si O Si Si Si O O Si O Si Si O O O O O O O O O Si Si Si Si O O O O Si Si Si Si O O O O O O Si O Si Si Si O Si Si O O O Si O O O O O O O O O Hf O O Hf O O O O Hf Hf O Hf Hf O O O O O O O Hf Hf Hf O O O Hf O O O O Hf O O O O O Hf Hf O O O O Hf O O O Hf Hf O O Hf Hf O O O Hf O Hf O O Hf Hf O Hf O Hf O O O O O O V O V O O V O O O O O V O O V V V O O O O O O V O", "tags": "1111110101100110011011001100011111101000000011001010110101000101010000002122121222221111211211111221122111122212122222112121221122222111112122111111111111111111111111111111", "positions_angstrom": [[2.545, 5.666, 13.156], [2.216, 7.83, 11.678], [8.996, 10.017, 11.068], [1.03, 0.45, 10.614], [8.495, 7.181, 10.962], [8.974, 3.502, 13.705], [4.453, 9.65, 7.217], [9.082, 0.838, 13.276], [8.537, 1.467, 6.769], [7.247, 6.729, 8.75], [4.034, 5.349, 12.537], [7.376, 3.233, 5.456], [0.946, 4.693, 7.458], [3.769, 2.234, 12.762], [5.945, 10.347, 10.805], [6.876, 3.673, 9.379], [5.668, 2.308, 6.981], [5.457, 10.035, 12.263], [1.288, 2.059, 10.767], [7.638, 4.477, 6.497], [7.512, 4.715, 10.442], [6.94, 2.136, 9.936], [7.037, 1.801, 6.241], [3.736, 7.984, 9.276], [9.878, 2.257, 13.234], [10.196, 10.229, 10.0], [4.227, 7.091, 6.87], [0.634, 2.072, 7.049], [2.06, 8.692, 7.351], [0.11, 6.463, 12.313], [4.374, 3.74, 12.55], [4.14, 6.166, 11.136], [9.11, 8.545, 13.164], [0.094, 2.572, 11.797], [6.435, 7.479, 15.332], [10.15, 5.696, 7.481], [9.122, 7.079, 12.442], [1.544, 3.213, 7.787], [5.978, 0.838, 9.628], [6.539, 0.26, 5.864], [0.088, 8.867, 9.183], [5.784, 6.479, 8.846], [7.687, 3.846, 7.995], [4.573, 2.698, 8.107], [1.54, 6.961, 12.904], [3.681, 7.734, 10.923], [0.469, 8.68, 7.601], [9.09, 5.178, 6.356], [6.897, 9.859, 13.008], [5.279, 3.87, 9.021], [4.55, 8.716, 11.957], [10.352, 9.984, 6.825], [2.65, 2.128, 11.632], [8.49, 9.963, 12.62], [9.738, 0.863, 8.956], [8.538, 4.935, 14.341], [5.798, 6.813, 7.239], [8.226, 6.056, 9.864], [4.536, 1.378, 9.062], [9.944, 0.983, 7.355], [3.575, 8.362, 7.687], [8.182, 5.994, 13.167], [6.461, 5.6, 6.41], [4.365, 2.074, 19.939], [6.073, 9.755, 7.08], [4.704, 0.899, 12.788], [9.519, 5.755, 8.974], [6.605, 8.215, 6.928], [3.15, 3.108, 7.446], [6.627, 10.364, 8.496], [1.504, 2.949, 9.374], [10.481, 7.232, 7.084], [4.694, 1.287, 23.727], [1.419, 2.119, 20.055], [1.192, 8.008, 25.117], [1.189, 9.262, 23.533], [4.55, 7.235, 20.028], [6.441, 5.423, 24.016], [2.983, 2.493, 21.846], [1.194, 6.536, 23.729], [6.44, 4.049, 25.486], [8.188, 9.264, 23.534], [9.941, 5.425, 24.016], [4.694, 2.756, 25.118], [1.701, 10.231, 19.594], [8.22, 3.828, 21.426], [9.944, 1.307, 20.108], [1.098, 5.043, 20.066], [8.191, 6.539, 23.726], [1.73, 6.257, 16.587], [9.908, 2.598, 21.705], [1.195, 4.011, 23.537], [1.961, 3.7, 16.231], [6.652, 7.821, 21.304], [1.195, 3.665, 21.494], [1.184, 8.981, 21.392], [4.808, 3.547, 21.476], [2.943, 1.609, 25.544], [2.941, 4.05, 25.495], [3.173, 5.414, 18.479], [6.319, 6.251, 20.023], [9.937, 1.61, 25.544], [2.943, 6.86, 25.544], [8.165, 5.394, 20.105], [4.44, 10.163, 20.033], [0.078, 7.243, 15.976], [8.773, 8.178, 19.522], [6.441, 9.3, 25.492], [8.192, 1.292, 23.718], [4.692, 6.538, 23.725], [2.77, 10.48, 21.884], [9.939, 0.174, 24.017], [2.736, 6.371, 20.268], [6.44, 6.858, 25.543], [9.941, 6.86, 25.542], [4.698, 9.263, 23.532], [4.689, 4.011, 23.535], [2.941, 0.174, 24.016], [2.877, 7.887, 21.753], [10.142, 10.419, 21.706], [1.191, 1.287, 23.733], [4.754, 8.787, 21.45], [4.693, 8.008, 25.116], [6.354, 10.261, 21.836], [2.942, 9.301, 25.485], [8.192, 2.758, 25.113], [6.184, 0.764, 19.906], [6.347, 5.036, 21.885], [8.192, 4.016, 23.531], [6.446, 1.607, 25.541], [8.191, 8.008, 25.118], [9.94, 4.052, 25.488], [6.444, 0.171, 24.016], [3.073, 5.037, 21.774], [1.179, 7.588, 19.84], [10.001, 6.395, 20.186], [8.27, 9.148, 21.397], [9.926, 7.87, 21.69], [1.192, 2.76, 25.121], [10.167, 0.585, 18.119], [2.942, 5.422, 24.021], [9.936, 9.301, 25.489], [8.185, 0.353, 20.219], [9.758, 5.746, 18.112], [5.233, 4.489, 19.665], [7.061, 4.436, 17.703], [2.011, 0.967, 16.693], [1.899, 2.22, 15.452], [8.89, 8.251, 16.707], [5.69, 3.477, 18.171], [8.974, 3.063, 19.458], [9.427, 3.388, 16.846], [2.948, 1.157, 20.538], [4.346, 5.867, 16.053], [7.093, 4.786, 15.098], [6.587, 2.503, 21.195], [0.525, 2.076, 14.432], [0.981, 8.915, 17.139], [8.857, 4.24, 18.044], [6.751, 7.047, 18.216], [6.361, 1.931, 18.251], [5.833, 6.052, 15.06], [2.973, 5.182, 16.86], [7.794, 8.386, 18.043], [3.186, 2.186, 14.313], [9.67, 5.677, 15.222], [5.16, 6.061, 13.46], [1.136, 7.672, 14.319], [4.455, 3.503, 17.106], [6.851, 9.74, 18.386], [1.16, 10.383, 17.862], [9.933, 5.132, 21.899]]}, "structure_after_r2SCAN": {"cell_angstrom": [10.5, 10.5, 31.0], "elements": "O O O O O O O O O O Si O O Si O Si O Si Si Si O O Si O Si Si O O O O O O O O O Si Si Si Si O O O O Si Si Si Si O O O O O O Si O Si Si Si O Si Si O O O Si O O O O O O O O O Hf O O Hf O O O O Hf Hf O Hf Hf O O O O O O O Hf Hf Hf O O O Hf O O O O Hf O O O O O Hf Hf O O O O Hf O O O Hf Hf O O Hf Hf O O O Hf O Hf O O Hf Hf O Hf O Hf O O O O O O V O V O O V O O O O O V O O V V V O O O O O O V O", "tags": "1111110101100110011011001100011111101000000011001010110101000101010000002122121222221111211211111221122111122212122222112121221122222111112122111111111111111111111111111111", "positions_angstrom": [[2.734, 5.502, 13.046], [2.37, 7.737, 11.678], [9.093, 9.992, 11.089], [1.123, 0.42, 10.526], [8.579, 7.107, 11.03], [9.191, 3.343, 13.749], [4.453, 9.65, 7.217], [9.246, 0.714, 13.333], [8.537, 1.467, 6.769], [7.236, 6.821, 8.834], [4.242, 5.236, 12.45], [7.376, 3.233, 5.456], [0.946, 4.693, 7.458], [3.917, 2.159, 12.709], [6.06, 10.336, 10.792], [6.876, 3.673, 9.379], [5.668, 2.308, 6.981], [5.6, 9.959, 12.242], [1.39, 2.017, 10.76], [7.638, 4.477, 6.497], [7.504, 4.718, 10.435], [6.94, 2.138, 9.92], [7.037, 1.801, 6.241], [3.736, 7.984, 9.276], [10.107, 2.098, 13.308], [10.243, 10.237, 9.99], [4.227, 7.091, 6.87], [0.634, 2.072, 7.049], [2.06, 8.692, 7.351], [0.279, 6.372, 12.268], [4.575, 3.63, 12.399], [4.309, 6.109, 11.075], [9.29, 8.46, 13.159], [0.228, 2.464, 11.834], [6.689, 7.339, 15.295], [10.15, 5.696, 7.481], [9.298, 6.984, 12.466], [1.544, 3.213, 7.787], [5.978, 0.838, 9.628], [6.539, 0.26, 5.864], [0.088, 8.867, 9.183], [5.784, 6.479, 8.846], [7.687, 3.846, 7.995], [4.573, 2.698, 8.107], [1.73, 6.801, 12.858], [3.814, 7.668, 10.904], [0.469, 8.68, 7.601], [9.09, 5.178, 6.356], [7.035, 9.751, 12.986], [5.279, 3.87, 9.021], [4.711, 8.634, 11.917], [10.352, 9.984, 6.825], [2.782, 2.048, 11.579], [8.638, 9.873, 12.65], [9.738, 0.863, 8.956], [8.82, 4.779, 14.388], [5.798, 6.813, 7.239], [8.235, 6.058, 9.884], [4.536, 1.378, 9.062], [9.944, 0.983, 7.355], [3.575, 8.362, 7.687], [8.435, 5.882, 13.253], [6.461, 5.6, 6.41], [4.95, 1.578, 19.95], [6.073, 9.755, 7.08], [4.825, 0.805, 12.757], [9.519, 5.755, 8.974], [6.605, 8.215, 6.928], [3.15, 3.108, 7.446], [6.627, 10.364, 8.496], [1.504, 2.949, 9.374], [10.481, 7.232, 7.084], [5.264, 0.73, 23.722], [1.966, 1.674, 20.028], [1.762, 7.451, 25.112], [1.76, 8.705, 23.529], [5.109, 6.757, 20.05], [7.011, 4.866, 24.012], [3.537, 1.996, 21.844], [1.764, 5.98, 23.724], [7.01, 3.492, 25.482], [8.758, 8.707, 23.529], [10.512, 4.868, 24.012], [5.264, 2.199, 25.114], [2.136, 9.782, 19.662], [8.787, 3.325, 21.408], [10.522, 0.786, 20.119], [1.663, 4.561, 20.087], [8.761, 5.982, 23.722], [2.171, 5.901, 16.538], [10.474, 2.096, 21.703], [1.765, 3.454, 23.532], [2.372, 3.328, 16.476], [7.203, 7.339, 21.313], [1.776, 3.15, 21.483], [1.758, 8.492, 21.382], [5.348, 3.028, 21.451], [3.514, 1.052, 25.54], [3.511, 3.493, 25.49], [3.683, 5.036, 18.449], [6.87, 5.773, 20.044], [10.507, 1.053, 25.539], [3.514, 6.303, 25.54], [8.722, 4.922, 20.121], [5.003, 9.662, 19.968], [0.54, 6.925, 16.007], [9.308, 7.723, 19.51], [7.011, 8.743, 25.487], [8.762, 0.735, 23.713], [5.262, 5.982, 23.72], [3.406, 9.903, 21.885], [10.509, -0.383, 24.013], [3.298, 5.884, 20.283], [7.01, 6.301, 25.539], [10.512, 6.303, 25.538], [5.268, 8.706, 23.527], [5.259, 3.454, 23.531], [3.511, -0.383, 24.012], [3.42, 7.355, 21.768], [10.684, 9.908, 21.747], [1.761, 0.73, 23.729], [5.266, 8.333, 21.424], [5.263, 7.451, 25.112], [6.897, 9.772, 21.828], [3.512, 8.744, 25.481], [8.762, 2.201, 25.108], [6.722, 0.295, 19.852], [6.909, 4.535, 21.887], [8.762, 3.459, 23.526], [7.016, 1.05, 25.536], [8.761, 7.452, 25.113], [10.51, 3.495, 25.483], [7.014, -0.386, 24.011], [3.647, 4.528, 21.779], [1.74, 7.101, 19.847], [10.568, 5.906, 20.197], [8.811, 8.664, 21.384], [10.466, 7.377, 21.678], [1.762, 2.203, 25.116], [10.692, 0.217, 18.125], [3.513, 4.865, 24.016], [10.507, 8.744, 25.484], [8.739, -0.119, 20.229], [10.299, 5.295, 18.139], [5.748, 4.029, 19.651], [7.64, 3.989, 17.738], [2.424, 0.582, 16.552], [2.186, 1.95, 15.487], [9.335, 7.896, 16.712], [6.222, 3.057, 18.133], [9.559, 2.594, 19.461], [9.971, 2.959, 16.825], [3.462, 0.649, 20.477], [4.733, 5.576, 15.993], [7.375, 4.646, 15.142], [7.167, 2.026, 21.173], [0.78, 1.876, 14.432], [1.493, 8.511, 17.141], [9.421, 3.77, 18.06], [7.271, 6.579, 18.219], [6.846, 1.487, 18.204], [6.126, 5.898, 14.974], [3.405, 4.807, 16.84], [8.292, 7.934, 18.068], [3.398, 2.184, 14.255], [10.009, 5.42, 15.254], [5.385, 5.902, 13.385], [1.404, 7.459, 14.306], [5.04, 3.186, 17.026], [7.35, 9.285, 18.415], [1.686, 10.003, 17.835], [10.496, 4.626, 21.906]]}, "run_times": ["melt and quench of 2 cells with the learned potential PET-MAD, 64 runs (172 atoms): 2,081 to 5,936 s each on 4 vCPUs (AMD EPYC, Intel Xeon).", "r²SCAN relaxation, 128 runs (172 atoms): 104 to 733 s each on 16 vCPUs (AMD EPYC, Intel Xeon).", "HSE06 single point, 4 runs (172 atoms): 557 to 805 s each on 16 vCPUs (AMD EPYC)."]}